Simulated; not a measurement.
{"formula": "LiNdOSe", "space_group": "P4/nmm", "property": "effective masses", "method": {"name": "r²SCAN without spin–orbit coupling or phonons, as the bare bands' conductivity masses, averaged over each edge's carriers at 300 K", "program": "Our DFT code and BoltzTraP2 26.3.1", "known_error": "We have no test with 4f electrons in the core, and in our tests against HSE06 with spin–orbit coupling, r²SCAN's mean masses were 8% off for the electrons of 12 semiconductors and 13% off for the holes of nine, which were mostly too light."}, "notes": ["A carrier's mass is the harmonic mean over directions.", "The distance to the next band is the least at one k-point, among the states within 0.1 eV of the edge.", "Real 4f levels, which are left out, can lie within the gap, and then take the place of a band edge.", "The remaining notes are on the crystal's structure and ground state.", "Nd is calculated as trivalent, with its 4f electrons held in the core, so their moment and levels are left out. Its PAW file is pslibrary's, regenerated with an added f projector that was set by agreement with VASP.", "The gap in r²SCAN is usually too narrow, but the 4f levels that are left out, above all Pr's and Tb's, can really lie inside a wide gap, and make the real one narrower still."], "values": {"electron_mass_mₑ": 0.46, "electron_masses_by_direction_mₑ": {"in the ab plane": 0.34, "along c": 1.6}, "electron_density_of_states_mass_mₑ": 0.56, "effective_density_of_conduction_states_at_300_K_per_cm3": 1.1e+19, "conduction_bottom_at": "Γ", "distance_to_the_next_conduction_band_eV": 0.82, "hole_mass_mₑ": 0.83, "hole_masses_by_direction_mₑ": {"in the ab plane": 0.68, "along c": 1.6}, "hole_density_of_states_mass_mₑ": 3.2, "effective_density_of_valence_states_at_300_K_per_cm3": 1.4e+20, "valence_top_at": "Γ", "distance_to_the_next_valence_band_eV": 0.0}, "structure": {"origin_choice": 2, "cell": {"a": 4.026, "c": 9.035}, "sites": [["Li", "2a", 0.75, 0.25, 0], ["Nd", "2c", 0.25, 0.25, 0.3689], ["O", "2b", 0.75, 0.25, 0.5], ["Se", "2c", 0.25, 0.25, 0.8271]], "relaxed_in": "r²SCAN", "starting_structure": "a calculated one, made by putting other elements into a structure from the Materials Project or the Crystallography Open Database and relaxing it with the learned potential PET-OMat"}, "ground_state": {"method": "r²SCAN", "program": "our DFT code", "energy_above_hull_meV_per_atom": 0, "magnetic_order_without_4f_moments": "none"}, "notes_on_the_results": {"notes": ["Two bands meet at the valence top, to within 5 meV."]}, "run_times": {"this_property": ["Our DFT code, r²SCAN single point with band energies, 3 runs (8 atoms, 64 k-points): from 6 s (bands at 1 k-point) to 14 s (bands at 202 k-points) on 4 vCPUs (Intel Xeon), summing to 30 s.", "Our DFT code, r²SCAN single point with band energies, 4 runs (8 atoms, 64 k-points): from 4 s (bands at 251 k-points) to 12 s (bands at 252 k-points) on 16 vCPUs (Intel Xeon), summing to 27 s.", "BoltzTraP2, band interpolation and Boltzmann transport (8 atoms, 5 bands, 723 irreducible k-points): 15 s on 4 vCPUs (AMD EPYC).", "Together these used 10 vCPU-minutes."]}}